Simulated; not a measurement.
{"formula": "TlEu2S3", "space_group": "P-3m1", "property": "electric field gradients and quadrupole couplings", "method": {"name": "r²SCAN+rVV10", "program": "dft", "known_error": "In our tests on 74 crystals, none a known magnet or with a U, 83 quadrupole couplings lay typically 10% from the measured ones, but small ones can be far off, and in four salts with nearly degenerate d orbitals Fe's Mössbauer splittings were mostly 1.6 to 3 times too large."}, "notes": ["The gradients are for atoms at rest. Vzz is the tensor's principal value of largest size. A coupling is the size of eQVzz/h, for the isotope's tabulated quadrupole moment Q (Stone, IAEA, INDC(NDS)-0833, 2021). A site's number counts its element's sites in the structure's order.", "Spin–orbit coupling is left out, which can move the gradients at and beside Tl and Eu. In our tests it moved some heavy elements' by next to nothing, and Bi's in Bi₂Se₃ by over half.", "We haven't compared a gradient at Tl with measurement, so the known error doesn't cover it.", "The gradients are those of the magnetic state, whose order, uneven filling of the orbitals or slight distortion can give a site a gradient or an asymmetry that the structure's symmetry forbids. Where it makes a site's atoms differ, the largest is given. An NQR line leaves out the hyperfine field of that order, which would split it.", "The remaining notes are on the crystal's structure and ground state.", "r²SCAN can make the volume of a compound of divalent Eu 5% too small."], "caution": "Some of these results are doubtful; see the notes after them.", "values": {"sites": {"Tl": {"Vzz_1e21_V_per_m2": -5.94, "asymmetry": 0.0}, "Eu": {"Vzz_1e21_V_per_m2": null}, "S1": {"Vzz_1e21_V_per_m2": 0.04, "asymmetry": 0.0, "Vzz_axis": "along c", "isotope": "33S", "quadrupole_coupling_size_MHz": 0.067, "highest_NQR_line_MHz": 0.034}, "S2": {"Vzz_1e21_V_per_m2": 2.51, "asymmetry": 0.0, "Vzz_axis": "along c", "isotope": "33S", "quadrupole_coupling_size_MHz": 4.21, "highest_NQR_line_MHz": 2.1}}}, "structure": {"cell": {"a": 4.151, "c": 10.652}, "sites": [["Tl", "1a", 0, 0, 0], ["Eu", "2d", "1/3", "2/3", 0.3371], ["S", "1b", 0, 0, 0.5], ["S", "2d", "1/3", "2/3", 0.7958]], "relaxed_in": "r²SCAN+rVV10", "starting_structure": "a guess, made by putting other elements into another crystal's structure, and relaxing or resizing it with learned potentials"}, "ground_state": {"method": "r²SCAN+rVV10", "program": "dft", "energy_above_hull_meV_per_atom": 0, "magnetic_order": "antiferromagnetic", "kind_of_order_is_decided_in_this_method": false}, "notes_on_the_results": {"notes": ["In 10²¹ V/m², Vzz comes out as +3.46 (asymmetry 0.00) at Eu. That isn't given as a value, since the f shell isn't half full, and this calculation can't be relied on for which of its orbitals are filled.", "By Löwdin's projections, S1's p orbital along the axis of Vzz holds 1.56 electrons, and the two across it 1.58 each on average; S2's p orbital along the axis of Vzz holds 1.52 electrons, and the two across it 1.57 each on average. These counts move charge from anions to cations, so they compare only between sites with like neighbours, and to about 0.03 electron. In our tests an imbalance of under 0.2 electron followed the gradient poorly.", "At Tl, a coarser mesh of k-points may change the gradient by up to a quarter, or by 0.04 × 10²¹ V/m² where it is small.", "The remaining notes are on the crystal's structure and ground state.", "The magnetic order is undecided, since the lowest states are too close to rank with confidence.", "r²SCAN puts europium's filled 4f states too high, which often closes a gap. In that functional the crystal's electrons nearly fill whole bands, so the real one may well be a semiconductor.", "r²SCAN+rVV10 can choose the wrong magnetic order in a metal."]}, "run_times": {"this_property": ["r²SCAN+rVV10 single point with electric field gradients, 2 runs (12 atoms, spin-polarised): 38 s (288 k-points) and 46 s (675 k-points) on 16 vCPUs (Intel Xeon).", "r²SCAN+rVV10 single point (12 atoms, 288 k-points, spin-polarised): 23 s on 16 vCPUs (Intel Xeon).", "Together these used 29 vCPU-minutes."]}}